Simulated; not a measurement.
{"formula": "Mg3PtIn", "space_group": "Pmmn", "property": "plasma frequency and Fermi velocity", "method": {"name": "r²SCAN", "program": "The DFT code and BoltzTraP2 26.3.1", "known_error": "In our tests on 28 metals, its plasma frequencies missed the measured ones by 13% in the median and were mostly too high, most of all in the magnets Fe and FeSn, at 1.7 and 2.6 times the measured."}, "notes": ["BoltzTraP2 interpolated the bands from 3060 irreducible k-points. The sums over the Fermi surface are at 300 K, without spin–orbit coupling. The plasma frequency is Drude's, unscreened. All electrons are taken to have one mean free path λ, which isn't calculated. Correlations that make electrons heavier are left out."], "structure": {"origin_choice": 2, "cell": {"a": 4.546, "b": 7.884, "c": 5.694}, "sites": [["Mg", "2a", 0.25, 0.25, 0.2545], ["Mg", "4e", 0.25, 0.0596, 0.8038], ["Pt", "2b", 0.25, 0.75, -0.0132], ["In", "2b", 0.25, 0.75, 0.4577]], "relaxed_in": "r²SCAN", "starting_structure": "a calculated one from the Alexandria database"}, "values": {"plasma_frequency_eV": 6.32, "rms_fermi_velocity_1e5_m_per_s": 9.73, "resistivity_times_mean_free_path_1e-16_ohm_m2": 12.5, "lowest_plasma_frequency_eV": 5.91, "highest_plasma_frequency_eV": 6.55, "resistivity_times_mean_free_path_along_best_axis_1e-16_ohm_m2": 11.7, "resistivity_times_mean_free_path_along_worst_axis_1e-16_ohm_m2": 14.2}, "ground_state": {"method": "r²SCAN", "program": "dft", "energy_above_hull_meV_per_atom": 50, "magnetic_order": "none"}, "notes_on_the_results": {"notes": ["The plasma frequency is 6.55 eV along a, 6.48 along c and 5.91 along b, with a root mean square of 6.32. On their own k-mesh, these sums have 0.33 states per eV and atom at the Fermi level.", "The resistivity times λ is 11.7 × 10⁻¹⁶ Ω m² along c, 11.8 along a and 14.2 along b, with a harmonic mean of 12.5."]}, "run_times": {"this_property": ["r²SCAN single point with band energies, 10 runs (10 atoms, 224 k-points): from 9 s (bands at 72 k-points) to 53 s (bands at 1,530 k-points) on 16 vCPUs (AMD EPYC), summing to 3.1 min.", "BoltzTraP2, band interpolation and Boltzmann transport, 5 runs (10 atoms): from 18 s (8 bands, 72 irreducible k-points) to 85 s (8 bands, 3,060 irreducible k-points) on 4 vCPUs (AMD EPYC), summing to 2.9 min.", "Together these used 62 vCPU-minutes."]}}